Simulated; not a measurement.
{"formula": "NiPt8", "space_group": "I4/mmm", "property": "relaxed structure and formation energy", "method": {"name": "r²SCAN", "program": "our DFT code", "known_error": "On magnetic metals in our tests, it missed measured formation enthalpies by 0.08 eV per atom and volumes by 2% on average. Its competing phases and elements may have used any of our builds. Put on one zero, their energies agreed within 0.13 meV per atom in nine of ten, but about one magnetic run in fifty ended in another state."}, "notes": ["The values with spin–orbit coupling rest on a further run, with no atom moved and the spins started along c. All the others leave it out. In our tests on six compounds, our DFT code and VASP differed by 0.01 eV per atom on average in the coupling's effect on the formation energy.", "The hull is built from a list of measured and predicted phases of these elements, in the same method. Most of those were relaxed by a learned potential and then loosely by DFT, which in a few left the potential's cell as it was.", "In our tests the cohesive energies of 22 transition metals missed by 0.4 eV per atom on average, and a compound carries its elements' errors in proportion.", "The states at the Fermi level are averaged over about 0.1 eV.", "A label such as Pt1 counts that element's sites, in the structure's order.", "The formation energy is relative to ferromagnetic fcc Ni and fcc Pt.", "Our list of phases has no other structure of this formula, so none was compared.", "r²SCAN can give a metal moments that are too large, or that the real one lacks, and can choose the wrong order."], "caution": "Some of these results are doubtful; see the notes after them.", "values": {"formation_energy_eV_per_atom": -0.048, "energy_above_hull_meV_per_atom": 0, "cohesive_energy_eV_per_atom": 5.61, "band_gap_eV": 0.0, "states_at_fermi_level_per_eV_per_atom": 1.03, "unenhanced_sommerfeld_coefficient_mJ_per_K2_per_mol_of_atoms": 2.42, "density_g_per_cm3": 20.03, "volume_Å3_per_atom": 14.92, "magnetic_order": "ferromagnetic", "kind_of_order_is_decided_in_this_method": false, "net_moment_μB_per_formula_unit": 2.84, "formation_energy_with_spin_orbit_eV_per_atom": -0.033, "band_gap_with_spin_orbit_eV": 0.0, "states_at_fermi_level_with_spin_orbit_per_eV_per_atom": 1.39, "dimensions_of_bonding": 3, "is_polar": false, "nearest_neighbours_Å": {"Pt–Pt": 2.7, "Ni–Pt": 2.73}, "neighbours": {"Ni": "12 Pt at 2.73 Å [cuboctahedron]", "Pt1": "10 Pt at 2.70 to 2.83 Å and 2 Ni at 2.73 Å [cuboctahedron]", "Pt2": "1 Ni at 2.73 Å and 11 Pt (4 at 2.74, 6 at 2.80 and 1 at 2.84 Å) [cuboctahedron]"}, "shortest_distances_of_other_pairs_Å": {"Ni–Ni": 3.9}, "lowest_mixture_of_other_formulas": [{"formula": "NiPt5", "space_group": "Cmmm", "share_of_atoms": 0.667, "formation_energy_eV_per_atom": -0.07, "structure_is_from": "Alexandria"}, {"formula": "Pt", "share_of_atoms": 0.333}], "energy_above_that_mixture_meV_per_atom": -1}, "structure": {"cell": {"a": 8.294, "c": 3.903}, "sites": [["Ni", "2a", 0, 0, 0], ["Pt", "8h", 0.3374, 0.3374, 0], ["Pt", "8i", 0.3289, 0, 0]], "relaxed_in": "r²SCAN", "before_relaxation": {"source": "a calculated one from the Open Quantum Materials Database", "space_group": "I4/mmm", "cell": {"a": 8.354, "c": 3.931}, "sites": [["Ni", "2a", 0, 0, 0], ["Pt", "8h", 0.3374, 0.3374, 0], ["Pt", "8i", 0.3289, 0, 0]]}}, "notes_on_the_results": {"notes": ["A learned potential took the relaxation's first steps, and DFT finished it. Its relaxation looked for no distortion of lower symmetry, except any that an order of spins or orbitals brings. A separate calculation of its harmonic phonons, in the same method, gave an imaginary mode. That may mean that the crystal would distort at 0 K, but in a metal or a magnet it can also be only an error of that calculation. These values are for the structure as given.", "Opposed spins lay about as low or lower in the rougher runs, and that order may not have been relaxed in the structure by which parallel spins then gained, so the kind of order isn't decided.", "The relaxed crystal is itself among the listed phases, one from OQMD.", "A distortion to a lower symmetry strains the crystal by up to 0.4%, which is averaged out in the structure that is given.", "Spin–orbit coupling's change in the states at the Fermi level is so large that it may come from a sharp peak in the density of states, and is then unreliable."]}, "run_times": {"relaxation_and_ground_state": ["The learned potential PET-OMat, first guess at the structure, which DFT may not use (9 atoms): 10 s on 4 vCPUs (AMD EPYC).", "Our DFT code, r²SCAN single point, 3 runs (spin-polarised): from 14 s (9 atoms, 81 k-points) to 3.2 min (18 atoms, 160 k-points, light settings) on 4 vCPUs, summing to 5.6 min.", "Our DFT code, r²SCAN relaxation, 2 runs (spin-polarised): 64 s (9 atoms, 320 k-points, 4 steps) and 88 s (18 atoms, 144 k-points, 5 steps) on 4 vCPUs.", "Our DFT code, r²SCAN relaxation (18 atoms, 324 k-points, spin-polarised, 4 steps): 58 s on 16 vCPUs (AMD EPYC).", "Our DFT code, r²SCAN relaxation (18 atoms, 324 k-points, spin-polarised, 5 steps): 7 s on one H100 GPU.", "Our DFT code, r²SCAN single point, 9 runs: from 7 s (9 atoms, 320 k-points, light settings) to 11 min (18 atoms, 324 k-points, spin-polarised) on 4 vCPUs, summing to 19 min.", "Our DFT code, r²SCAN single point with band energies (9 atoms, 648 k-points, bands at 438 k-points, spin-polarised): 1.8 min on 4 vCPUs (AMD EPYC).", "Our DFT code, r²SCAN single point with density of states (9 atoms, 144 k-points, 1,152-point k-mesh for the density of states, spin-polarised): 42 s on 4 vCPUs (AMD EPYC).", "Our DFT code, r²SCAN+SOC single point with density of states (9 atoms, 144 k-points, 1,152-point k-mesh for the density of states): 31 s on one H100 GPU.", "Together these used 2.2 vCPU-hours and 38 s of an H100."]}}